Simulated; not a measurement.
{"formula": "KCu2TiCl8", "space_group": "P-1", "property": "refractive index and optical absorption", "method": {"name": "r²SCAN+U+rVV10 by independent particles, moved to HSE06's gap, without excitons, local fields, phonons or spin–orbit coupling", "program": "dft", "known_error": "We have no test on magnets, and in our tests on 54 other crystals with direct gaps over 1.2 eV, it missed the refractive index measured below the gap by 3% on average."}, "notes": ["The onsets share the error of HSE06's gap. In our tests on 44 magnetic insulators of 3d metals, HSE06 missed the measured gap, mostly an edge of absorption, by 0.7 eV on average, and was usually too wide.", "The remaining notes are on the crystal's structure and ground state.", "r²SCAN binds monovalent Cu in halides too weakly against divalent Cu and the metal, by 0.3 to 0.5 eV for each Cu atom in our tests against measurement. So it makes the real CuCl, CuBr and CuI unstable, and halides with less Cu too stable.", "r²SCAN+U+rVV10 can choose the wrong magnetic order, or give one to a crystal that really has none."], "caution": "Some of these results are doubtful; see the notes after them.", "values": {"refractive_index_at_long_wavelengths": 2.29, "electronic_permittivity": 5.23, "refractive_index_at_589_nm": 1.97, "refractive_index_at_589_nm_by_polarisation": {"at 35° from c": 1.75, "at 56° from c": 1.93, "at 20° from a": 2.23}, "birefringence_at_long_wavelengths": 0.563, "birefringence_at_589_nm": 0.473, "abbe_number": null, "onset_of_direct_absorption_at_1_per_μm_eV": 0.93, "onset_above_band_gap_eV": 0.12, "onset_of_direct_absorption_at_10_per_μm_eV": 0.95, "direct_absorption_at_589_nm_per_μm": 6.1, "efficiency_of_an_ideal_solar_cell_0.5_μm_thick_by_direct_absorption_percent": 23.0}, "structure": {"cell": {"a": 5.977, "b": 6.441, "c": 8.19, "alpha": 71.52, "beta": 80.58, "gamma": 83.16}, "sites": [["K", "1a", 0, 0, 0], ["Cu", "2i", 0.4794, 0.5208, 0.8138], ["Ti", "1g", 0, 0.5, 0.5], ["Cl", "2i", 0.0893, 0.5092, 0.7737], ["Cl", "2i", 0.1553, 0.8303, 0.3635], ["Cl", "2i", 0.3557, 0.3038, 0.4538], ["Cl", "2i", 0.5015, 0.7723, 0.9539]], "relaxed_in": "r²SCAN+U+rVV10 (U = 1.4 eV on Ti)", "starting_structure": "a calculated one from the Alexandria database"}, "ground_state": {"method": "r²SCAN+U+rVV10", "program": "dft", "energy_above_hull_meV_per_atom": 40, "magnetic_order": "antiferromagnetic"}, "notes_on_the_results": {"notes": ["Every transition is moved up by 0.52 eV, which makes the least direct gap 0.93 eV, as in HSE06. The band gap in HSE06 is 0.81 eV, and without phonons nothing is absorbed between the two.", "The transition across r²SCAN+U+rVV10's least direct gap is weak: its Kane energy 2|p|²/m is 0.03 eV, as a mean over polarisations. No transition at that point up to 3.0 eV higher has a mean Kane energy of 1 eV. But absorption is strong just above that gap, so the transition across the least direct gap doesn't describe the edge.", "Some polarisation reaches 1 per μm at 0.93 eV, and each has done so by 1.38 eV. But they don't all reach it at once until 1.66 eV.", "Up to 8 eV, the mean ε₂, smoothed by 0.1 eV, has 5 peaks, of which the lowest in energy and the most prominent are 4.9 at 1.0 eV, 1.5 at 1.5 eV, 2.0 at 2.6 eV and 3.0 at 4.1 eV.", "Light of 589 nm lies above the direct gap, so the index there is the real part of a complex one, which we haven't tested and which can change fast with the wavelength. The mean index rises by 0.1877 from 656 to 486 nm, for an Abbe number of 5.2, which doesn't count, since the crystal absorbs at or near those wavelengths.", "Sunlight (AM1.5G) offers 53.9 mA/cm² above the band gap of 0.81 eV, of which a film 500 nm thick on a mirror, with no reflection at its front, absorbs 47.9 by direct transitions. With only the radiative loss of a perfect absorber with that gap, a film's efficiency would be 23.0%. That is as uncertain as the absorption near the edge.", "The shift exceeds the gap that it corrects, so the strength of the absorption near the edge is uncertain. Where that absorption is strong, the index is uncertain too, even at long wavelengths. In a magnet one shift for all transitions is crude, and those within an ion's own shell, which colour many such crystals, are missing.", "The remaining notes are on the crystal's structure and ground state.", "The crystal has moments on Cu, which has no U, and in our tests on such compounds so narrow a gap in r²SCAN+U+rVV10 was typically a seventh of HSE06's."]}, "run_times": {"this_property": ["HSE06 single point with band energies, 3 runs (24 atoms, 18 k-points, spin-polarised): from 91 s (bands at 6 k-points) to 1.7 min (bands at 7 k-points) on 32 vCPUs (Intel Xeon), summing to 4.8 min.", "PBEsol+U single point, 2 runs (24 atoms, 6 k-points, spin-polarised): 18 to 27 s each on 4 vCPUs (Intel Xeon).", "PBEsol+U search for the lowest filling of the orbitals (24 atoms, 6 k-points, spin-polarised, light settings): 36 s on 4 vCPUs (Intel Xeon).", "r²SCAN+U+rVV10 single point with independent-particle optics (24 atoms, 168 k-points, 42-point k-mesh for the optics, 233 bands, k·p interpolation between the k-points, spin-polarised): 3.0 min on 16 vCPUs (Intel Xeon).", "r²SCAN+U+rVV10 single point with independent-particle optics (24 atoms, 168 k-points, 1 k-point for the optics, 40 empty bands, spin-polarised): 2.4 min on 16 vCPUs (Intel Xeon).", "Together these used 4.1 vCPU-hours."]}}